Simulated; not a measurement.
{"property": "migration barrier, by several methods", "host": "MgO", "host_structure": "rock-salt", "defect": "interstitial Ti", "charge": 2, "unpaired_electrons": 2, "definition": "The highest point of the lowest path that was found on which the guest can travel without end in at least one direction, counted from the defect's lowest form (a form is a relaxed local minimum), at a fixed charge and spin. As for diffusion in equilibrium, the path needn't pass through that form, though a guest that starts there has to get out of it first. The guest may take a host atom's site while that atom stays beside it (within 3.3 Å for the lowest form, unless the path has a lower one, and about 4.7 Å on the way, or 0.3 Å more in the larger cell). It leaves out the energy to form the defect, and any trapping at others. That path is r²SCAN's, for travel in all three dimensions. A rough first look in r²SCAN tried the charges +4, +3 and +2. This one was taken as the lowest of those over part of the gap. It needn't be the stable one at a given Fermi level.", "in_every_method": "The structures are r²SCAN's, in fixed supercells on the host's r²SCAN lattice, and the other methods' values are at those. A method shares the doubts of those that it builds on. There is no zero-point, thermal or spin–orbit term, and the two functionals have no added dispersion term. The number of unpaired electrons is held. A charged cell has a uniform background, and no correction, which would nearly cancel in a barrier.", "check_against_measurements": "The only measured barriers of interstitials in oxides were of H, Li and He in TiO₂, SnO₂ and In₂O₃. The methods agreed far better with each other than with those. The search can miss a lower form or path, which no later method would mend, and a measured barrier can include trapping or be along a harder direction.", "methods": [{"method": "r²SCAN", "program": "dft", "how": "Plane-wave PAW DFT, on the host's r²SCAN lattice, with the supercell fixed and all atoms free. Forms were relaxed from many starts and joined by climbing-image elastic bands, in r²SCAN at 420 eV, in 128 sites with one mean-value k-point. The search then went on from its low forms and hops in 250 sites with the Γ point. In all it took 85 relaxations and 42 bands in r²SCAN. r²SCAN's barrier is from single points on the deciding structures, at 520 eV with one mean-value k-point. Those runs were made earlier, and aren't among the times below.", "known_error": "It missed 5 measured barriers in oxides by 0.42 eV on average (at worst 1.16 too low).", "doubts": ["Some of these results are doubtful; see the notes after them."], "barrier_eV": 0.84, "notes_on_the_results": {"doubts": ["In r²SCAN a form with the displaced host atom further from the guest, or the host further rearranged, lies up to 0.2 eV below the lowest compact form. It isn't the zero here, so the barrier may be too low by that much, or the defect may break up before it travels."]}}, {"method": "HSE06", "program": "dft", "how": "r²SCAN's value, plus the change from r²SCAN to HSE06 in self-consistent single points, in 128 sites at 520 eV with one mean-value k-point.", "known_error": "It missed 5 measured barriers in oxides by 0.44 eV on average (at worst 1.17 too low).", "barrier_eV": 0.89}, {"method": "RPA+ on r²SCAN's orbitals", "program": "dft", "how": "r²SCAN's value, plus the change from r²SCAN to exact exchange with random-phase correlation and a local short-range correction, evaluated once on r²SCAN's orbitals. That is for the whole cell of 128 sites at 500 eV, without the cores' correlation, at the one k-point (½, ½, 0).", "known_error": "It missed 5 measured barriers in oxides by 0.47 eV on average (at worst 1.16 too low). Another k-point moved its change by up to 0.24 eV in a test with a small gap, and by 0.03 or less in four others.", "barrier_eV": 1.0, "each_run_with_its_scf": ["54.5 minutes on 60 vCPUs, with 41 GiB", "53.4 minutes on 60 vCPUs, with 41 GiB"]}, {"method": "RPA+ on HSE06's orbitals", "program": "dft", "how": "HSE06's value, plus the change from HSE06 to exact exchange with random-phase correlation and a local short-range correction, evaluated once on HSE06's orbitals. That is for the whole cell of 128 sites at 500 eV, without the cores' correlation, at the one k-point (½, ½, 0).", "known_error": "It missed 5 measured barriers in oxides by 0.47 eV on average (at worst 1.16 too low). Other k-points moved its change by up to 0.05 eV in five hops in Si and Ge.", "barrier_eV": 0.99, "each_run_with_its_scf": ["66.4 minutes on 60 vCPUs, with 66 GiB", "72.9 minutes on 60 vCPUs, with 65 GiB"]}, {"method": "CCSD(T) embedded in RPA+", "program": "dft", "how": "The value in RPA+ on HSE06's orbitals, plus the change when coupled cluster with singles, doubles and perturbative triples replaces it for a region around the defect, in the same cell and at the same k-point. It keeps about 8 to 11 virtual natural orbitals for each occupied one, with an MP2 correction for more. The rest of the crystal stays in RPA+.", "known_error": "It missed 5 measured barriers in oxides by 0.46 eV on average (at worst 1.13 too low). A larger region or more virtual orbitals moved it by up to 0.03 eV in five simple closed-shell hops.", "why_null": "It wasn't run, since a region of whole shells, with all the nearest neighbours of the atoms that change, would have over about 33 occupied orbitals, the limit that was set for these machines' memory.", "barrier_eV": null}], "structures": {"about": "r²SCAN's places in the smaller cell, in Å, of the atoms near the change, at the minimum and then at the saddle, where like atoms are paired by nearness. The saddle needn't lie beside the minimum, so the arrows needn't show a single hop, and an atom's periodic image may be nearer to the guest than the place that is shown.", "unit_cell_ang": [[4.204, 0.0, 0.0], [0.0, 4.204, 0.0], [0.0, 0.0, 4.204]], "supercell_ang": [[0.0, 8.409, 8.409], [8.409, 0.0, 8.409], [8.409, 8.409, 0.0]], "atoms": ["Ti 0.00 0.00 0.00 → -0.62 -0.63 0.03", "Mg 1.29 1.29 -1.28 → 0.88 0.87 -0.44", "O 2.35 0.19 -0.22 → 2.54 0.19 -0.21", "O 0.22 2.36 -0.21 → 0.20 2.53 -0.21", "O 2.34 2.34 -2.34 → 2.28 2.27 -2.22", "O 0.23 0.19 -2.34 → 0.18 0.17 -2.10", "O 0.23 -2.02 -0.23 → 0.41 -2.20 -0.25", "O -1.98 0.21 -0.21 → -2.19 0.40 -0.25", "O 0.21 0.21 1.98 → 0.21 0.20 1.68", "Mg 2.58 2.58 0.05 → 2.53 2.52 -0.18", "Mg -0.05 2.58 -2.57 → 0.16 2.44 -2.36", "Mg 2.57 -0.07 -2.57 → 2.45 0.15 -2.36", "Mg -1.92 -1.94 -0.21 → -2.24 -2.25 -0.24", "O -1.89 -1.90 1.89 → -1.81 -1.82 1.71", "Mg 0.22 -1.94 1.92 → 0.31 -2.06 1.95", "Mg -1.95 0.20 1.95 → -2.05 0.30 1.95", "O -1.88 -1.89 -2.31 → -1.87 -1.88 -2.18", "Mg 0.21 -1.95 -2.33 → 0.27 -1.98 -2.31", "Mg -1.93 0.20 -2.34 → -1.97 0.26 -2.31", "Mg 0.21 2.33 1.93 → 0.20 2.38 1.88", "Mg 2.34 0.20 1.93 → 2.39 0.18 1.88", "Mg -1.93 2.33 -0.21 → -1.94 2.39 -0.22", "Mg 2.34 -1.95 -0.20 → 2.40 -1.95 -0.22", "O 2.33 2.32 1.93 → 2.32 2.31 1.84"]}, "run_times": ["r²SCAN single point, in the DFT code, 2 runs (129 atoms): 20 to 31 s each on 16 vCPUs (AMD EPYC).", "HSE06 single point, in the DFT code, 2 runs (129 atoms): 164 to 214 s each on 16 vCPUs (AMD EPYC).", "RPA+ single point on r²SCAN's orbitals, in the DFT code, 2 runs (129 atoms): 3,207 to 3,273 s each on 60 vCPUs (Intel Xeon).", "RPA+ single point on HSE06's orbitals, in the DFT code, 2 runs (129 atoms): 3,983 to 4,373 s each on 60 vCPUs (Intel Xeon)."]}